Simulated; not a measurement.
{"material": "amorphous SiO₂/largely crystalline HfO₂ with an oxide layer of 75% Al and 25% Hg", "family": "dipole layers between amorphous silica and largely crystalline hafnia", "design": {"dopant": "Al", "codopant": "Hg", "share": 25}, "added_cations_1e14_per_cm2": {"Al": 5.44, "Hg": 1.81}, "method": "Learned potentials made this structure. NEP89 quenched the two films, and PET-MAD relaxed them, and then, with every mass set to 25 u, melted the middle of the stack at 5000 K, held it at 3200 K for 4.5 ps, cooled it to 1400 K in 9 ps and then to 100 K, and relaxed it. r²SCAN at 500 eV (PAW, Γ point, dipole correction) then relaxed it for up to 12 steps, towards 0.12 eV/Å. Atoms tagged 0 stayed where the potentials put them, and those tagged 2 moved as one body. The undoped stacks' and crystalline oxides' values were calculated beforehand in the DFT code, with the same PAW files. A threshold shift is the vacuum step of a blank, which is the same stack with a layer of HfO₂, less this stack's.", "check_against_measurements": "This method missed its check: for six elements, differences between mean shifts were 0.32 V off, where 0.25 was allowed and predicting no change gives 0.44. That supports a large change's direction, and not its size. The other quantities are unchecked. Measured with Al alone, in other stacks: +40 mV for each 10¹⁴/cm² (Suarez-Segovia et al., IEEE Electron Device Letters), and +0.12 V for 0.56 nm of its oxide (Zheng et al., IEEE Transactions on Electron Devices, 2022). No measured shift was compared for Hg.", "limits": "There is no silicon channel, gate metal or fixed charge, and the layer was put at the interface by hand. The potentials have no explicit long-range electrostatics. PET-MAD's energies favour large dipoles more than r²SCAN's do, so it probably exaggerates differences between layers. The slab's free faces can set its gap. The melt's height is fixed by an assumed volume for each oxide, which the added thickness mostly repeats.", "note": "This is one small glass. Its step scatters from glass to glass by 0.6 to 1.2 V, depending on the layer, so only the mean of many is a prediction. A state's shares are as the DFT code divides it among the atoms, and another division would give other shares.", "zero_of_the_shifts": "The blank only adds HfO₂ to HfO₂, which should shift nothing, yet its vacuum step lies 0.26 ± 0.05 V from that of the stack with no layer, for an unknown cause. So the zero of these shifts is unsure by about that much, and those from the blank were mostly more negative than the measured ones.", "threshold_shift_of_all_cells_V": {"mean": -0.363, "standard_error": 0.088, "cells": 101, "mean_from_the_stack_with_no_layer": -0.082}, "left_out_of_the_mean_because": "the gap was under 0.2 eV", "r2SCAN": {"vacuum_step_hafnia_less_silica_eV": 0.392, "slab_gap_eV": 0.074, "highest_filled_state_shares": {"O": 0.96, "Si": 0.0, "Hf": 0.04, "Al": 0.0, "Hg": 0.0}, "lowest_empty_state_shares": {"O": 0.49, "Si": 0.02, "Hf": 0.0, "Al": 0.01, "Hg": 0.48}, "threshold_shift_V": -1.563, "largest_force_left_eV_per_angstrom": 1.456, "dopants": {"Al": {"effective_coordination_number": 4.04, "oxygen_bond_angstrom": 1.783, "share_of_its_oxygens_on_Si": 0.21, "share_of_its_oxygens_on_Hf": 0.63}, "Hg": {"effective_coordination_number": 3.43, "oxygen_bond_angstrom": 2.233, "share_of_its_oxygens_on_Si": 0.75, "share_of_its_oxygens_on_Hf": 0.12}}, "Si_O_Si_bridges": 44, "oxygens_on_one_Si": 8, "O_O_bonds": 0}, "structure_from_the_learned_potentials": {"cell_angstrom": [10.5, 10.5, 28.0], "elements": "O O O O O Si Si O O O O O O O Si O O Si O O O Si Si Si Si O O Si O O O Si O Si O O O O O O O Si O O O Si O Si O O Si Si O O Si O Si O O Si Si O O O Si O Si O O Si O Si Hf Hf Hf Hf Hf O O O O Hf O O Hf O Hf Hf Hf O O O O Hf O Hf O O O O O O O O O O O O O O O Hf Hf O Hf O Hf O O O Hf O Hf O O O O Hf O Hf O Hf Hf Hf O O O O O O O O O Hf Al Al O O Hg O O Al Hg O O O O Al O O Al Al O", "tags": "1110111100111110000111101000101100000110110110000100000100101100011000012121212121222121221112221112222122112112122122121111221111112122122122111111111111111111111", "positions_angstrom": [[1.563, 7.955, 13.017], [2.574, 8.081, 10.48], [2.46, 4.65, 9.682], [6.349, 4.383, 5.52], [6.897, 8.954, 9.034], [2.759, 7.557, 12.007], [3.41, 4.898, 10.977], [4.879, 5.601, 10.744], [3.03, 7.819, 5.872], [0.044, 4.913, 8.251], [10.38, 0.393, 9.64], [7.44, 4.938, 10.839], [7.989, 9.978, 11.284], [4.091, 7.838, 12.883], [1.002, 9.443, 13.338], [4.617, 9.996, 6.041], [5.6, 1.878, 5.526], [1.66, 4.864, 8.307], [2.139, 3.711, 7.275], [2.583, 5.966, 11.878], [7.109, 7.43, 11.084], [7.721, 3.378, 10.552], [2.53, 9.084, 9.206], [7.954, 4.515, 5.784], [6.397, 6.087, 10.438], [3.749, 8.804, 8.221], [10.024, 2.492, 7.206], [2.183, 3.877, 5.654], [6.55, 2.761, 9.668], [4.959, 3.397, 7.6], [0.589, 9.971, 11.871], [8.992, 2.535, 13.129], [3.728, 3.622, 5.224], [8.817, 10.15, 5.92], [9.662, 0.844, 5.189], [1.021, 2.878, 5.058], [1.15, 9.013, 8.219], [7.766, 2.712, 12.018], [6.401, 6.334, 8.85], [2.187, 6.271, 7.712], [9.344, 3.956, 13.773], [3.212, 1.249, 10.805], [5.723, 0.973, 7.999], [9.35, 8.476, 9.651], [2.847, 0.013, 9.802], [6.803, 7.678, 8.071], [1.872, 5.429, 5.245], [10.202, 9.527, 8.703], [5.679, 7.827, 6.902], [1.707, 1.818, 11.021], [5.149, 3.364, 5.972], [10.038, 2.383, 5.578], [9.385, 9.998, 7.422], [8.171, 4.303, 7.4], [5.798, 0.552, 6.417], [4.076, 2.202, 9.799], [9.48, 3.697, 8.148], [8.848, 3.365, 5.038], [10.042, 1.796, 12.16], [4.233, 8.568, 6.707], [7.86, 8.716, 10.346], [9.084, 3.242, 9.651], [7.244, 10.468, 6.037], [8.555, 5.945, 5.268], [9.135, 7.288, 5.987], [3.468, 3.686, 12.003], [5.296, 2.325, 8.778], [8.223, 7.359, 7.346], [0.26, 7.228, 6.165], [1.817, 6.752, 6.2], [8.934, 8.699, 5.186], [0.379, 0.889, 11.123], [0.814, 1.293, 22.526], [5.232, 5.31, 18.849], [3.409, 3.044, 21.441], [9.951, 8.246, 18.725], [8.657, 6.543, 21.417], [3.143, 3.648, 17.293], [2.292, 4.792, 21.145], [0.759, 3.26, 18.787], [7.537, 4.794, 21.133], [1.301, 2.664, 17.056], [4.78, 3.048, 22.914], [7.222, 10.038, 22.951], [6.074, 1.292, 22.537], [8.347, 9.583, 19.292], [3.41, 6.545, 21.438], [7.086, 1.961, 18.471], [8.655, 10.043, 21.416], [1.966, 3.041, 22.962], [3.442, 2.731, 14.542], [3.964, 9.127, 18.553], [9.209, 6.375, 15.109], [6.074, 4.793, 22.534], [10.024, 3.043, 22.892], [0.818, 4.791, 22.528], [1.423, 4.806, 14.144], [6.357, 6.832, 19.102], [8.581, 3.061, 19.293], [4.819, 1.3, 20.955], [4.819, 8.294, 20.954], [7.223, 6.544, 22.948], [1.964, 6.544, 22.954], [6.341, 8.941, 17.236], [7.538, 8.293, 21.13], [10.066, 1.297, 20.936], [5.811, 3.417, 18.779], [7.985, 1.164, 16.759], [10.067, 8.297, 20.938], [6.74, 3.66, 15.201], [5.929, 0.362, 18.874], [6.076, 8.291, 22.532], [7.295, 5.426, 15.83], [7.222, 3.044, 22.95], [0.818, 8.294, 22.525], [3.508, 6.352, 19.274], [3.407, 10.046, 21.437], [4.778, 10.046, 22.909], [7.988, 9.347, 14.964], [1.963, 10.044, 22.958], [3.798, 0.752, 14.268], [3.188, 0.879, 16.369], [6.392, 8.805, 19.2], [4.146, 5.155, 14.489], [10.025, 6.544, 22.892], [4.778, 6.545, 22.914], [0.209, 1.149, 16.444], [2.46, 7.648, 18.109], [5.88, 1.161, 14.187], [4.231, 7.101, 14.756], [1.223, 9.06, 18.682], [9.9, 4.775, 18.561], [8.655, 3.044, 21.418], [4.658, 10.434, 17.232], [2.291, 1.296, 21.142], [10.066, 4.792, 20.94], [0.097, 4.186, 16.487], [2.293, 8.297, 21.144], [4.817, 4.798, 20.955], [5.646, 1.866, 16.656], [10.022, 10.049, 22.891], [7.538, 1.293, 21.139], [8.985, 6.546, 19.387], [4.591, 3.58, 16.059], [9.318, 8.149, 15.243], [7.056, 1.877, 15.352], [9.553, 8.908, 16.833], [3.954, 0.812, 12.164], [10.107, 6.078, 11.609], [8.227, 4.979, 17.394], [8.53, 1.536, 14.322], [2.91, 4.175, 13.602], [6.772, 0.224, 12.649], [5.42, 5.362, 16.81], [0.675, 6.535, 18.176], [4.833, 9.522, 15.252], [6.254, 7.157, 15.04], [10.382, 4.882, 14.857], [2.999, 7.484, 16.215], [2.101, 10.393, 13.962], [9.333, 0.163, 16.028], [6.466, 8.843, 15.525], [10.341, 9.253, 14.397]]}, "structure_after_r2SCAN": {"cell_angstrom": [10.5, 10.5, 28.0], "elements": "O O O O O Si Si O O O O O O O Si O O Si O O O Si Si Si Si O O Si O O O Si O Si O O O O O O O Si O O O Si O Si O O Si Si O O Si O Si O O Si Si O O O Si O Si O O Si O Si Hf Hf Hf Hf Hf O O O O Hf O O Hf O Hf Hf Hf O O O O Hf O Hf O O O O O O O O O O O O O O O Hf Hf O Hf O Hf O O O Hf O Hf O O O O Hf O Hf O Hf Hf Hf O O O O O O O O O Hf Al Al O O Hg O O Al Hg O O O O Al O O Al Al O", "tags": "1110111100111110000111101000101100000110110110000100000100101100011000012121212121222121221112221112222122112112122122121111221111112122122122111111111111111111111", "positions_angstrom": [[1.027, 7.931, 12.757], [2.456, 8.282, 10.501], [2.481, 4.514, 9.638], [6.349, 4.383, 5.52], [6.926, 8.95, 9.036], [2.367, 7.563, 11.935], [3.349, 4.963, 10.951], [4.786, 5.728, 10.772], [3.03, 7.819, 5.872], [0.044, 4.913, 8.251], [10.366, 0.383, 9.678], [7.332, 4.946, 10.921], [8.122, 9.95, 11.248], [3.664, 7.632, 12.882], [0.853, 9.426, 13.389], [4.617, 9.996, 6.041], [5.6, 1.878, 5.526], [1.66, 4.864, 8.307], [2.139, 3.711, 7.275], [2.208, 5.995, 11.529], [7.117, 7.452, 11.097], [7.647, 3.418, 10.535], [2.517, 9.173, 9.162], [7.954, 4.515, 5.784], [6.348, 6.139, 10.468], [3.749, 8.804, 8.221], [10.024, 2.492, 7.206], [2.183, 3.877, 5.654], [6.642, 2.8, 9.491], [4.959, 3.397, 7.6], [0.649, 10.324, 12.089], [8.789, 2.47, 13.07], [3.728, 3.622, 5.224], [8.817, 10.15, 5.92], [9.662, 0.844, 5.189], [1.021, 2.878, 5.058], [1.15, 9.013, 8.219], [7.61, 2.628, 11.933], [6.398, 6.338, 8.872], [2.187, 6.271, 7.712], [9.083, 3.904, 13.774], [3.145, 1.296, 10.768], [5.723, 0.973, 7.999], [9.397, 8.427, 9.626], [2.8, 0.158, 9.649], [6.803, 7.678, 8.071], [1.872, 5.429, 5.245], [10.202, 9.527, 8.703], [5.679, 7.827, 6.902], [1.66, 1.978, 10.866], [5.149, 3.364, 5.972], [10.038, 2.383, 5.578], [9.385, 9.998, 7.422], [8.171, 4.303, 7.4], [5.798, 0.552, 6.417], [4.19, 2.217, 9.919], [9.48, 3.697, 8.148], [8.848, 3.365, 5.038], [10.013, 2.11, 12.02], [4.233, 8.568, 6.707], [7.916, 8.687, 10.322], [9.123, 3.395, 9.736], [7.244, 10.468, 6.037], [8.555, 5.945, 5.268], [9.135, 7.288, 5.987], [3.432, 3.804, 12.033], [5.299, 2.325, 8.766], [8.223, 7.359, 7.346], [0.26, 7.228, 6.165], [1.817, 6.752, 6.2], [8.934, 8.699, 5.186], [0.356, 1.034, 11.092], [0.667, 0.845, 22.354], [4.998, 4.682, 18.715], [3.262, 2.595, 21.27], [9.764, 7.852, 18.584], [8.51, 6.095, 21.246], [3.503, 3.52, 17.432], [2.145, 4.344, 20.974], [0.837, 3.034, 18.572], [7.39, 4.346, 20.962], [1.546, 2.395, 16.907], [4.632, 2.599, 22.743], [7.074, 9.589, 22.78], [5.926, 0.844, 22.366], [8.201, 9.148, 19.132], [3.262, 6.097, 21.267], [7.116, 1.459, 18.399], [8.508, 9.595, 21.245], [1.819, 2.593, 22.791], [3.28, 2.478, 14.579], [3.807, 8.81, 18.518], [9.272, 6.28, 14.886], [5.927, 4.345, 22.363], [9.877, 2.595, 22.721], [0.671, 4.342, 22.356], [1.182, 4.565, 13.673], [6.054, 6.364, 18.888], [8.577, 2.676, 19.107], [4.672, 0.851, 20.784], [4.672, 7.845, 20.783], [7.076, 6.095, 22.777], [1.817, 6.095, 22.783], [6.198, 8.538, 17.102], [7.391, 7.844, 20.959], [9.919, 0.848, 20.765], [5.883, 2.907, 18.741], [8.106, 0.772, 16.603], [9.92, 7.849, 20.766], [6.651, 3.219, 14.948], [5.864, -0.068, 18.752], [5.928, 7.842, 22.361], [7.306, 4.985, 15.546], [7.075, 2.596, 22.779], [0.671, 7.846, 22.354], [3.352, 5.941, 19.157], [3.26, 9.598, 21.266], [4.631, 9.598, 22.738], [7.652, 8.775, 14.469], [1.816, 9.596, 22.787], [3.716, 0.467, 14.274], [3.241, 0.767, 16.39], [6.205, 8.253, 19.098], [3.924, 4.935, 14.635], [9.878, 6.096, 22.721], [4.631, 6.097, 22.743], [0.388, 1.0, 16.294], [2.302, 7.313, 18.129], [5.772, 0.78, 14.101], [3.992, 6.917, 14.733], [0.999, 8.73, 18.544], [9.857, 4.41, 18.501], [8.508, 2.596, 21.246], [4.61, 10.056, 17.224], [2.144, 0.847, 20.971], [9.919, 4.343, 20.768], [0.714, 3.989, 16.094], [2.146, 7.849, 20.973], [4.67, 4.35, 20.783], [5.729, 1.442, 16.537], [9.875, 9.601, 22.72], [7.39, 0.844, 20.968], [8.773, 6.104, 19.17], [4.726, 3.173, 15.998], [9.123, 8.016, 14.997], [7.065, 1.438, 15.249], [9.374, 8.672, 16.646], [3.633, 0.779, 12.194], [10.753, 4.405, 11.648], [8.683, 4.491, 16.775], [8.46, 1.311, 14.104], [2.846, 3.935, 13.688], [6.768, -0.069, 12.6], [5.721, 4.772, 16.762], [0.546, 6.175, 18.102], [4.671, 9.15, 15.185], [5.995, 6.688, 14.984], [10.283, 4.76, 14.849], [2.8, 7.172, 16.218], [2.178, 9.81, 14.134], [9.62, -0.101, 16.119], [6.294, 8.39, 15.398], [10.156, 9.423, 14.447]]}, "run_times": ["melt and quench of 2 cells with the learned potential PET-MAD, 64 runs (163 atoms): 2,232 to 5,127 s each on 4 vCPUs (AMD EPYC, Intel Xeon).", "r²SCAN relaxation, 123 runs (163 atoms): 96 to 1,731 s each on 16 vCPUs (AMD EPYC, Intel Xeon).", "HSE06 single point, 3 runs (163 atoms): 412 to 767 s each on 16 vCPUs (AMD EPYC, Intel Xeon)."]}